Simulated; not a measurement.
{"material": "amorphous Hf₅₆La₃₇Si₇ oxide", "family": "amorphous high-κ oxides", "design": {"base": "Hf", "second": "La", "second_percent": 37, "third": "Si", "third_percent": 7, "fourth": null, "fourth_percent": 0, "nitrogen": 0}, "nominal_atomic_percent": {"Hf": 19.89, "La": 13.14, "O": 64.48, "Si": 2.49}, "method": "One cell of this glass, which learned potentials quenched from the melt and DFT then relaxed. One cell's values scatter about the glass's. Springs kept the hot anions from pairing. So fast a quench leaves more disorder than a real glass has, and the composition may really crystallise or unmix. VASP then calculated the cells in r²SCAN+rVV10 at one k-point, without spin. A cell counts as relaxed if no force is over 0.15 eV/Å. A learned potential proposes how the ions follow a strain or a field, and directions in which it slides are pinned. That can leave one cell's modulus a fifth too high. The moduli are Voigt's averages, an upper bound. Neighbours are counted within 1.32 times the cation's usual distance to its three nearest anions, and their means are over the cations. The mean bond length averages each kind of bond's median. The formation energy is from the elements' crystals and molecules, whose runs had their own cutoff and k-meshes, with no correction. The electrons' responses are plain r²SCAN's. The spectrum is of independent electrons on a finer mesh, with the empty bands raised by HSE06's shift. Tauc's line is fitted where α is 30,000 to 200,000 per cm, and no gap is given where it ends well below the cells' lowest transitions. The index is at 633 nm, from ε∞ in a finite field, with that spectrum's dispersion.", "check_against_measurements": {"summary": "Against measurements on dense films and bulk glasses of oxides and oxynitrides, this method's mean error, and its root-mean-square error in a change, were: density 1% low and 5% (45 cases); Young's modulus 18% low and 21% (29 cases); index 1% high and 3% (34 cases); dielectric constant κ 3% low and 37% (76 cases); Tauc gap 13% low and 23% (31 cases, and 1 with no value). Over amorphous materials of all sorts, they were 1% high and 2% for 50 bond lengths, and 1% high and 13% for 53 coordination numbers. No formation energy or thermal conductivity was compared.", "properties": {"density": {"bar": "met", "least_change_taken_as_resolved": "12%"}, "Young's modulus": {"bar": "missed, with an error in a change of 21% (23% among films), against a bar of 11% and 64% for predicting no change", "least_change_taken_as_resolved": "26%"}, "refractive index": {"bar": "missed, with an error in a change of 4.1% among films, against a bar of 3.5% and 19% for predicting no change", "least_change_taken_as_resolved": "7%"}, "dielectric constant κ": {"bar": "missed, with an error in a change of 37% (45% among films), against a bar of 15% and 90% for predicting no change", "least_change_taken_as_resolved": "57%"}, "Tauc gap": {"bar": "missed, with an error in a change of 23%, against a bar of 9% and 39% for predicting no change", "least_change_taken_as_resolved": "26%"}, "mean bond length": {"bar": "missed, with an error in a change of 2.7% among films, against a bar of 2% and 22% for predicting no change", "least_change_taken_as_resolved": "4%"}, "mean coordination number": {"bar": "missed, with an error in a change of 13% (15% among films), against a bar of 10% and 69% for predicting no change", "least_change_taken_as_resolved": "17%"}}}, "known_limit": "In the comparison with measurements, five of nine films with much La or Zr had a calculated κ of 1.6 to 1.8 times the measured one, though two of LaLuO₃ had a third too little. So a rise in κ that comes from adding either may not be real.", "atoms_in_the_cell": {"Hf": 20, "La": 12, "O": 64, "Si": 3}, "density_g_per_cm3": 7.718, "youngs_modulus_gpa": 103.037, "mean_coordination": 6.286, "mean_bond_length_angstrom": 2.236, "formation_energy_ev_per_atom": -3.689, "bulk_modulus_gpa": 91.785, "shear_modulus_gpa": 39.24, "failures": [], "structure_from_the_learned_potential": {"cubic_cell_side_angstrom": 11.131, "positions_angstrom": {"Hf": [[0.851, 4.372, 0.634], [9.941, 9.163, 2.32], [4.316, 6.486, 9.212], [4.346, 11.001, 10.92], [5.483, 9.851, 7.971], [10.302, 4.098, 6.776], [4.704, 5.066, 1.177], [1.617, 4.671, 3.736], [2.298, 9.708, 8.642], [9.965, 6.711, 4.36], [1.774, 4.272, 8.835], [4.014, 10.044, 4.843], [6.664, 8.241, 5.256], [9.059, 2.868, 3.592], [7.753, 2.039, 8.509], [10.906, 1.601, 8.952], [1.037, 9.509, 4.658], [6.344, 1.092, 5.78], [7.274, 10.743, 3.181], [0.582, 1.327, 4.236]], "La": [[0.997, 0.41, 0.814], [2.781, 8.282, 1.499], [8.652, 5.42, 1.366], [1.77, 6.991, 6.633], [2.846, 1.452, 6.848], [8.675, 10.264, 10.257], [6.382, 8.181, 0.962], [6.235, 4.445, 6.429], [10.893, 7.353, 10.173], [4.276, 2.072, 2.956], [9.335, 9.916, 6.538], [8.159, 6.895, 8.365]], "O": [[2.487, 0.336, 4.566], [4.055, 8.373, 8.585], [1.177, 0.256, 8.434], [7.57, 2.561, 6.523], [6.466, 0.841, 1.61], [6.056, 3.28, 8.583], [10.757, 2.136, 2.649], [2.782, 8.838, 3.801], [1.374, 7.969, 8.719], [3.408, 2.957, 8.519], [0.28, 5.405, 7.969], [1.745, 5.57, 10.499], [0.892, 2.895, 7.556], [6.355, 8.881, 3.381], [8.627, 5.121, 6.834], [5.693, 3.236, 1.173], [0.276, 5.379, 5.217], [4.636, 0.033, 6.47], [10.33, 5.169, 11.008], [7.575, 1.912, 10.545], [11.028, 8.188, 5.762], [5.303, 0.219, 3.954], [10.351, 2.647, 5.22], [4.845, 4.456, 3.319], [4.303, 6.761, 2.547], [0.527, 10.647, 2.95], [4.884, 8.698, 6.041], [0.228, 8.011, 3.329], [2.299, 9.5, 6.438], [10.335, 0.8, 10.665], [4.538, 9.568, 1.255], [2.452, 9.946, 10.74], [8.535, 7.528, 5.485], [4.94, 2.558, 5.605], [8.392, 7.386, 10.705], [6.47, 5.862, 1.154], [7.184, 10.314, 5.374], [8.198, 2.982, 1.719], [10.846, 9.276, 0.51], [6.065, 9.911, 10.051], [0.159, 5.139, 2.444], [3.213, 0.941, 1.236], [4.262, 6.907, 0.048], [0.999, 2.903, 10.339], [9.282, 0.541, 8.283], [3.083, 5.546, 7.942], [7.085, 8.684, 7.421], [9.012, 7.373, 2.649], [5.983, 6.097, 8.298], [7.627, 1.54, 4.076], [6.708, 0.442, 7.804], [9.647, 8.775, 8.658], [0.059, 11.096, 5.605], [1.958, 2.852, 4.382], [9.164, 10.237, 3.799], [3.02, 5.85, 4.651], [4.393, 4.476, 10.288], [2.593, 4.315, 1.873], [9.548, 3.099, 8.437], [5.702, 6.372, 4.908], [3.897, 10.97, 8.849], [8.154, 9.849, 1.449], [4.862, 1.745, 10.366], [8.918, 4.84, 3.862]], "Si": [[4.724, 3.063, 9.499], [4.501, 5.924, 3.918], [6.966, 2.223, 0.905]]}}, "structure_relaxed_by_dft": {"cubic_cell_side_angstrom": 11.093, "positions_angstrom": {"Hf": [[0.822, 4.316, 0.659], [9.921, 9.124, 2.314], [4.259, 6.47, 9.18], [4.324, 10.959, 10.884], [5.446, 9.831, 7.92], [10.27, 4.073, 6.756], [4.667, 5.055, 1.158], [1.594, 4.646, 3.739], [2.292, 9.663, 8.605], [9.928, 6.688, 4.368], [1.76, 4.233, 8.818], [4.062, 10.001, 4.757], [6.656, 8.233, 5.268], [9.051, 2.872, 3.554], [7.72, 2.047, 8.469], [10.851, 1.581, 8.928], [1.057, 9.473, 4.651], [6.324, 1.11, 5.758], [7.267, 10.733, 3.173], [0.601, 1.314, 4.186]], "La": [[0.988, 0.398, 0.775], [2.7, 8.252, 1.485], [8.606, 5.429, 1.366], [1.774, 6.949, 6.6], [2.82, 1.413, 6.809], [8.584, 10.186, 10.182], [6.31, 8.166, 0.999], [6.175, 4.443, 6.406], [10.881, 7.295, 10.117], [4.246, 2.097, 2.942], [9.331, 9.891, 6.519], [8.124, 6.873, 8.345]], "O": [[2.516, 0.299, 4.517], [4.057, 8.357, 8.552], [1.152, 0.233, 8.422], [7.553, 2.582, 6.49], [6.444, 0.847, 1.608], [6.032, 3.288, 8.561], [10.775, 2.171, 2.583], [2.785, 8.766, 3.804], [1.46, 7.876, 8.727], [3.376, 2.912, 8.5], [0.275, 5.379, 7.955], [1.733, 5.512, 10.486], [0.873, 2.867, 7.527], [6.256, 8.907, 3.413], [8.601, 5.111, 6.816], [5.663, 3.238, 1.15], [0.277, 5.349, 5.218], [4.629, 0.017, 6.406], [10.276, 5.118, 10.969], [7.543, 1.894, 10.495], [10.999, 8.153, 5.745], [5.32, 0.28, 3.934], [10.337, 2.638, 5.172], [4.883, 4.456, 3.309], [4.312, 6.76, 2.533], [0.529, 10.607, 2.93], [4.876, 8.683, 6.048], [0.235, 7.964, 3.328], [2.289, 9.452, 6.436], [10.254, 0.737, 10.624], [4.471, 9.56, 1.305], [2.464, 9.913, 10.695], [8.511, 7.513, 5.51], [4.905, 2.562, 5.625], [8.365, 7.434, 10.675], [6.439, 5.849, 1.059], [7.173, 10.295, 5.36], [8.174, 2.988, 1.694], [10.928, 9.136, 0.55], [6.017, 9.87, 10.048], [0.147, 5.145, 2.441], [3.185, 0.968, 1.224], [4.194, 6.897, 0.054], [0.965, 2.851, 10.318], [9.233, 0.539, 8.227], [3.077, 5.489, 7.895], [7.086, 8.696, 7.42], [8.946, 7.365, 2.68], [5.942, 6.095, 8.281], [7.632, 1.549, 4.062], [6.661, 0.46, 7.781], [9.668, 8.73, 8.605], [0.115, 11.081, 5.595], [1.989, 2.824, 4.363], [9.159, 10.209, 3.807], [3.016, 5.813, 4.631], [4.348, 4.463, 10.243], [2.591, 4.317, 1.887], [9.512, 3.094, 8.425], [5.685, 6.381, 4.908], [3.869, 10.953, 8.787], [8.142, 9.825, 1.45], [4.857, 1.729, 10.335], [8.887, 4.831, 3.848]], "Si": [[4.697, 3.044, 9.468], [4.499, 5.918, 3.903], [6.935, 2.225, 0.885]]}}, "run_times": ["melt and quench on the learned potential PET-MAD-S 1.6 (with VASP's single points, to correct its pressure), 6 runs (96 to 101 atoms): 4,834 to 18,541 s each on 4 vCPUs (AMD EPYC, Intel Xeon).", "r²SCAN+rVV10 relaxation in VASP, 6 runs (96 to 101 atoms): 609 to 2,351 s each on 16 vCPUs (AMD EPYC, Intel Xeon).", "r²SCAN response to a field in VASP, 4 runs (96 to 101 atoms): 1,918 to 3,407 s each on 16 vCPUs (AMD EPYC, Intel Xeon).", "r²SCAN+rVV10 force constants in VASP, 4 runs (96 to 101 atoms): 778 to 1,382 s each on 16 vCPUs (AMD EPYC, Intel Xeon).", "r²SCAN+rVV10 elastic constants in VASP, 5 runs (96 to 101 atoms): 1,812 to 3,546 s each on 16 vCPUs (AMD EPYC, Intel Xeon).", "HSE06 levels in VASP, 4 runs (96 to 101 atoms): 384 to 562 s each on 16 vCPUs (AMD EPYC, Intel Xeon).", "r²SCAN optical spectrum in VASP, 4 runs (96 to 101 atoms): 865 to 1,741 s each on 16 vCPUs (AMD EPYC).", "r²SCAN+rVV10 elastic constants in VASP, with no result: 2,465 s on 16 vCPUs (AMD EPYC)."]}